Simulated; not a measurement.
{"formula": "Sc2GaF9", "space_group": "P-3m1", "property": "Seebeck coefficient against doping and temperature", "of": {"carriers": "holes"}, "method": {"name": "Boltzmann equation at a constant relaxation time, on HSE06's bands with spin–orbit coupling, as our own script fitted them to its levels and r²SCAN's", "program": "The DFT code and BoltzTraP2 26.3.1", "known_error": "In our only tests with gaps over 1 eV in r²SCAN, on three oxides and TiCoSb, whose gaps reach 2.2 eV, it fell short of all 14 measured coefficients, typically by a third."}, "notes": ["BoltzTraP2 interpolated the bands from 217 k-points that symmetry leaves distinct, and misses further points near the edges by about 1 meV.", "Each mass is that of one parabolic band with as many holes and the same conductivity or Seebeck coefficient.", "The values without an axis are for grains of all orientations side by side.", "While one sign of carrier conducts, the coefficient depends on how the relaxation time changes with energy, and not on its length. The second set of values has scattering in proportion to the density of states, which in doped crystals missed measurements by more, nearly always falling short, and sometimes had the wrong sign.", "Doping only moves the Fermi level in the static crystal's bands, which is crude at 10²¹ per cm³. Phonon drag and polarons are left out, and whether the crystal can be so doped or so heated isn't calculated.", "The remaining notes are on the crystal's structure and ground state.", "The gap of a halide in r²SCAN is typically 25 to 35% too narrow, by our tests."], "caution": "Some of these results are doubtful; see the notes after them.", "structure": {"cell": {"a": 5.568, "c": 6.831}, "sites": [["Sc", "2d", "1/3", "2/3", 0.3244], ["Ga", "1a", 0, 0, 0], ["F", "3f", 0.5, 0, 0.5], ["F", "6i", 0.1603, 0.8397, 0.1582]], "relaxed_in": "r²SCAN", "starting_structure": "a calculated one, made by putting other elements into a structure from the Materials Project or the Crystallography Open Database and relaxing it with the learned potential PET-OMat"}, "values": {"net_doping_per_cm3": [1e+18, 1e+19, 1e+20, 1e+21], "seebeck_coefficient_microvolt_per_K": {"300 K": [812, 614, 415, 218], "600 K": [863, 665, 467, 268], "900 K": [894, 696, 497, 299]}, "seebeck_coefficient_with_scattering_by_density_of_states_microvolt_per_K": {"300 K": [792, 594, 396, 206], "600 K": [853, 655, 456, 258], "900 K": [882, 684, 486, 287]}, "seebeck_coefficient_by_axis_microvolt_per_K": {"a": {"300 K": [812, 614, 416, 218], "600 K": [865, 667, 469, 270], "900 K": [897, 698, 500, 301]}, "c": {"300 K": [811, 613, 415, 217], "600 K": [860, 661, 463, 264], "900 K": [888, 690, 492, 293]}}, "conductivity_over_relaxation_time_1e18_per_ohm_m_s": {"300 K": [0.0074, 0.074, 0.74, 7.3], "600 K": [0.0067, 0.067, 0.67, 6.6], "900 K": [0.006, 0.06, 0.6, 5.9]}, "conductivity_over_relaxation_time_by_axis_1e18_per_ohm_m_s": {"a": {"300 K": [0.0074, 0.074, 0.74, 7.3], "600 K": [0.0068, 0.068, 0.68, 6.7], "900 K": [0.0061, 0.061, 0.61, 6.0]}, "c": {"300 K": [0.0074, 0.074, 0.74, 7.3], "600 K": [0.0066, 0.066, 0.66, 6.5], "900 K": [0.0058, 0.058, 0.57, 5.6]}}, "fermi_level_below_the_valence_band_top_eV": {"300 K": [-0.18, -0.12, -0.06, 0.0], "600 K": [-0.41, -0.29, -0.17, -0.05], "900 K": [-0.66, -0.48, -0.3, -0.11]}, "conductivity_mass_in_electron_masses": {"300 K": [3.8, 3.8, 3.8, 3.8], "600 K": [4.2, 4.2, 4.2, 4.3], "900 K": [4.7, 4.7, 4.7, 4.8]}, "seebeck_mass_in_electron_masses": {"300 K": [12, 12, 12, 11], "600 K": [8.8, 8.8, 8.8, 8.5], "900 K": [7.4, 7.4, 7.4, 7.2]}, "highest_power_factor_over_relaxation_time_1e10_W_per_m_K2_s": {"300 K": 35, "600 K": 47, "900 K": 53}, "doping_at_that_power_factor_per_cm3": {"300 K": 1e+21, "600 K": 1e+21, "900 K": 1e+21}, "seebeck_coefficient_at_that_power_factor_microvolt_per_K": {"300 K": 218, "600 K": 268, "900 K": 299}, "gap_of_these_bands_eV": 9.07}, "ground_state": {"method": "r²SCAN", "program": "dft", "energy_above_hull_meV_per_atom": 5, "magnetic_order": "none"}, "notes_on_the_results": {"notes": ["The bands are r²SCAN's, corrected by a fit to HSE06's own levels at 71 k-points. Near the edges the fit misses a point that is left out of it by about 12 meV, on average.", "The bands have a gap of 9.07 eV, against a gap of 7.22 eV in r²SCAN with spin–orbit coupling.", "Within 0.3 eV of their top, the valence bands have maxima at A (one valley, shared by 2 bands), at A (one valley, 0.04 eV lower), at a point near k = (0, 0, 0.08) (2 valleys, 0.23 eV lower) and at Γ (one valley, 0.28 eV lower). Here k is in the reciprocal axes of the conventional cell. Valleys with a barrier of under 15 meV between them count as one.", "The highest power factor is sought among the dopings of 10¹⁷ to 10²¹ per cm³ that give the coefficient the carriers' own sign, and leave the Fermi level within 0.5 eV of the gap. At 300, 600 and 900 K it is still rising at one of those limits."]}, "run_times": {"this_property": ["r²SCAN+SOC single point with band energies, 5 runs (12 atoms, 4×4×4 k-mesh): from 7 s (bands at 38 k-points) to 28 s (bands at 103 k-points) on 16 vCPUs, summing to 78 s.", "Gaussian-process model of a hybrid's correction to the bands, 4 runs: 2 to 4 s each on 4 vCPUs (AMD EPYC), summing to 11 s.", "HSE06+SOC single point with band energies, 3 runs (12 atoms, 18 k-points, light settings): from 2.6 min (bands at 20 k-points) to 3.2 min (bands at 25 k-points) on 16 vCPUs, summing to 8.7 min.", "BoltzTraP2, band interpolation and Boltzmann transport (12 atoms, 22 bands, 217 irreducible k-points): 7 s on 4 vCPUs (AMD EPYC).", "BoltzTraP2, band interpolation and search for valleys (12 atoms, 22 bands, 217 irreducible k-points): 2 s on 4 vCPUs (AMD EPYC).", "Together these used 2.7 vCPU-hours."]}}